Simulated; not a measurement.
{"formula": "K2YF6", "space_group": "P-62m", "property": "relaxed structure and formation energy", "method": {"name": "r²SCAN", "program": "dft", "known_error": "On oxides and halides in our tests, it missed measured formation enthalpies by 0.07 eV per atom and volumes by 1% on average. Its competing phases and elements may have used any of our builds. Put on one zero, their energies agreed within 0.13 meV per atom in nine of ten, but about one magnetic run in fifty ended in another state."}, "notes": ["A learned potential took the relaxation's first steps, and DFT finished it. No distortion of lower symmetry was looked for, except any that an order of spins or orbitals brings, so the crystal may be unstable against one.", "The hull is built from a list of measured and predicted phases of these elements, in the same method. Most of those were relaxed by a learned potential and then loosely by DFT, which in a few left the potential's cell as it was.", "In our tests the cohesive energies of 22 transition metals missed by 0.4 eV per atom on average, and a compound carries its elements' errors in proportion.", "The states at the Fermi level are averaged over about 0.1 eV.", "A label such as F1 counts that element's sites, in the structure's order.", "The formation energy is relative to bcc K, hcp Y (ferromagnetic in r²SCAN, unlike the real metal; the moments lower that metal by about 40 meV per Y atom) and F₂ molecules.", "r²SCAN can give a metal moments that are too large, or that the real one lacks, and can choose the wrong order."], "caution": "Some of these results are doubtful; see the notes after them.", "structure": {"cell": {"a": 6.582, "c": 3.572}, "sites": [["K", "2c", "1/3", "2/3", 0], ["Y", "1b", 0, 0, 0.5], ["F", "3f", 0.2276, 0, 0], ["F", "3g", 0.656, 0, 0.5]], "relaxed_in": "r²SCAN", "before_relaxation": {"source": "a calculated one from the Alexandria database", "space_group": "P-62m", "cell": {"a": 6.695, "c": 3.645}, "sites": [["K", "2c", "1/3", "2/3", 0], ["Y", "1b", 0, 0, 0.5], ["F", "3f", 0.2262, 0, 0], ["F", "3g", 0.659, 0, 0.5]]}}, "values": {"formation_energy_eV_per_atom": -3.313, "energy_above_hull_meV_per_atom": 53, "cohesive_energy_eV_per_atom": 4.55, "band_gap_eV": 0.0, "states_at_fermi_level_per_eV_per_atom": 0.88, "unenhanced_sommerfeld_coefficient_mJ_per_K2_per_mol_of_atoms": 2.09, "density_g_per_cm3": 3.48, "volume_Å3_per_atom": 14.89, "magnetic_order": "ferromagnetic", "kind_of_order_is_decided_in_this_method": false, "net_moment_μB_per_formula_unit": 1.0, "dimensions_of_bonding": 3, "is_polar": false, "nearest_neighbours_Å": {"Y–F": 2.26, "K–F": 2.61}, "neighbours": {"K": "9 F (3 at 2.61 and 6 at 2.80 Å)", "Y": "9 F (3 at 2.26 and 6 at 2.33 Å) [YF₉ tricapped trigonal prism]", "F1": "2 Y at 2.33 Å (100° apart) and 2 K at 2.61 Å", "F2": "1 Y at 2.26 Å and 4 K at 2.80 Å"}, "shortest_distances_of_other_pairs_Å": {"K–K": 3.57, "Y–Y": 3.57}, "lowest_mixture_of_other_formulas": [{"formula": "K2YF5", "space_group": "Pnma", "share_of_atoms": 0.444, "formation_energy_eV_per_atom": -3.769, "structure_is_from": "the Materials Project"}, {"formula": "KYF4", "space_group": "Pnma", "share_of_atoms": 0.333, "formation_energy_eV_per_atom": -4.022, "structure_is_by_analogy": true}, {"formula": "KF3", "space_group": "Pnma", "share_of_atoms": 0.222, "formation_energy_eV_per_atom": -1.571, "structure_is_by_analogy": true}], "energy_above_that_mixture_meV_per_atom": 53}, "notes_on_the_results": {"notes": ["Through its 9 F, Y shares faces with 2 Y. That count leaves out K.", "Learned potentials relaxed some other structures of this formula and put them higher, and DFT didn't calculate them, so one may still be lower. The nearest is in space group C2/c, and is estimated to lie about 5 meV per atom higher.", "The relaxed crystal is itself among the listed phases, one built by analogy with a form of K₂CeF₆.", "The magnetic order is undecided, since the lowest states are too close to rank with confidence.", "The crystal's carriers and moments are those of holes in its anions' p bands. A functional without exact exchange spreads such holes too far, and so can a hybrid on the same symmetric structure. A real crystal would probably trap them, on single anions or in bonds between two, and not be a magnetic metal."]}, "run_times": {"relaxation_and_ground_state": ["The learned potential PET-MAD, first guess at the structure, which DFT may not use (9 atoms): 10 s on 4 vCPUs (AMD EPYC).", "r²SCAN single point, 8 runs: from 9 s (9 atoms, 200 k-points, light settings) to 75 s (18 atoms, 100 k-points, spin-polarised, light settings) on 4 vCPUs (Intel Xeon), summing to 3.5 min.", "r²SCAN single point, 7 runs (spin-polarised): from 16 s (18 atoms, 144 k-points, light settings) to 73 s (36 atoms, 72 k-points, light settings) on 16 vCPUs (Intel Xeon), summing to 4.7 min.", "r²SCAN relaxation, 2 runs (spin-polarised): 11 s (9 atoms, 396 k-points, 5 steps) and 38 s (18 atoms, 162 k-points, 9 steps) on 16 vCPUs (Intel Xeon).", "r²SCAN single point with band energies, 2 runs (9 atoms, 896 k-points, spin-polarised): 9 s (bands at 12 k-points) and 15 s (bands at 148 k-points) on 16 vCPUs (Intel Xeon).", "Together these used 1.8 vCPU-hours."]}}